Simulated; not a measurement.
{"formula": "NaBiSiS4", "space_group": "P2_1/c", "property": "orbital make-up of the electronic states", "method": {"name": "r²SCAN, with Löwdin's projections of the states", "program": "our DFT code", "known_error": "In our tests on 61 crystals, our DFT code and VASP agreed within 0.05 eV on a centre and 1 point on a share nine times in ten, but another choice of orbitals often changes a share by 10 to 60% of itself, and typically moves a centre by 0.1 eV, or by 0.3 for an early metal's d and 0.7 for a metal's p."}, "notes": ["Our DFT code projects the states on free atoms' orbitals, made orthogonal by Löwdin's method, and our own script averages over energy, so counts and shares are approximate.", "A shell's centre is the mean energy of the middle 80% of its filled states, over all its element's atoms, and its marks are the means around their 10% and 90% points. Its count includes its share of the bonds, so a formally empty shell has one too.", "Energies are from the valence-band top, and states are counted down to −17 eV. A shell may have gaps between its marks, so its centre is a mean and needn't be a level. Weight in a distant band can pull a mark far out, and the centre too.", "The shares of the highest filled and the lowest empty state are means over any states that are degenerate with them. Those within 0.3 eV can differ, since a flatter band nearby can outweigh that state.", "The rest of the states lies in shells that aren't named, such as most elements' outer s, or in no orbital, as between the atoms. Most metals' empty p shells aren't projected on, so their neighbours' counts and shares take in part of that weight.", "These states are calculated without spin–orbit coupling, which would split Bi 6p.", "The remaining notes are on the crystal's structure and ground state.", "Without spin–orbit coupling, the gap in r²SCAN of a compound of Pb, Bi or Po can be far wider than the real one, as it is in PbTe and Bi₂Te₃.", "With spin–orbit coupling a gap in r²SCAN is usually too narrow, so it needn't be nearer the real one than the gap without."], "structure": {"cell": {"a": 6.524, "b": 6.78, "c": 16.038, "beta": 105.77}, "sites": [["Na", "4e", 0.2477, 0.2626, 0.4701], ["Bi", "4e", 0.2623, 0.1671, 0.2191], ["Si", "4e", 0.2826, 0.7458, 0.8526], ["S", "4e", 0.0666, 0.7857, 0.9282], ["S", "4e", 0.1075, 0.7041, 0.7184], ["S", "4e", 0.4823, -0.0008, 0.8693], ["S", "4e", 0.5108, 0.0031, 0.618]], "relaxed_in": "r²SCAN", "starting_structure": "a guess, made by putting other elements into another crystal's structure, and relaxing or resizing it with learned potentials"}, "values": {"filled_shells": {"Bi 6s": {"electrons_per_atom": 2.0, "centre_eV": -9.6, "lower_mark_eV": -13.3, "upper_mark_eV": -3.1}, "Bi 6p": {"electrons_per_atom": 2.1, "centre_eV": null, "lower_mark_eV": null, "upper_mark_eV": -1.5}, "Si 3p": {"electrons_per_atom": 2.2, "centre_eV": null, "lower_mark_eV": null, "upper_mark_eV": -2.5}, "S 3p": {"electrons_per_atom": 4.7, "centre_eV": -1.94, "lower_mark_eV": -4.8, "upper_mark_eV": -0.4}}, "shares_within_0.3_eV_of_the_valence_band_top_percent": {"S 3p": 91, "Bi 6s": 4, "Bi 6p": 2, "Si 3p": 1, "the rest": 2}, "shares_within_0.3_eV_of_the_conduction_band_bottom_percent": {"Bi 6p": 57, "S 3p": 25, "Si 3p": 2, "the rest": 15}, "shares_of_the_highest_filled_state_percent": {"S 3p": 89, "Bi 6s": 7, "Bi 6p": 1, "Si 3p": 1, "the rest": 2}, "shares_of_the_lowest_empty_state_percent": {"Bi 6p": 54, "S 3p": 24, "Si 3p": 2, "the rest": 20}}, "ground_state": {"method": "r²SCAN", "program": "our DFT code", "energy_above_hull_meV_per_atom": 1, "magnetic_order": "none"}, "notes_on_the_results": {"notes": ["Part of Bi 6p lies far down, among the s bands, which pull its lower mark down to −10.9 eV, and can pull its centre too, which comes out at −3.68 eV, so neither is given as a value.", "Part of Si 3p lies far down, among the s bands, which pull its lower mark down to −12.5 eV, and can pull its centre too, which comes out at −6.66 eV, so neither is given as a value."]}, "run_times": {"this_property": ["Our DFT code, r²SCAN single point with density of states (28 atoms, 48 k-points, 288-point k-mesh for the density of states): 1.9 min on 16 vCPUs (Intel Xeon)."]}}